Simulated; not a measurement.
{"formula": "NH4Cl", "space_group": "P-43m", "property": "relaxed structure and ground state", "method": {"name": "vdW-DF3-opt2", "program": "VASP 6.6.1", "in_general": "The crystal is relaxed with density functional theory in VASP, a plane-wave PAW code, using vdW-DF3-opt2, a nonlocal van der Waals functional, with spin. DFT starts from a learned potential's guess (PET-MAD or PET-OMat) where that lies near the starting structure, and from the starting structure too where the guess goes far. A few collinear magnetic orders are tried wherever a moment survives, and the relaxation keeps the starting symmetry unless such an order lowers it. All this is at 0 K, for perfectly ordered crystals, without zero-point energy, spin–orbit coupling or a Hubbard U. VASP gives the energies, forces and stresses, and our own optimiser moves the atoms and the cell, with the stress corrected for the finite cutoff.", "caveats": ["At room temperature it is cubic, with its NH₄ ions in two orientations at random. This is the cubic form that it takes when cold, in which they all have the same."]}, "structure": {"cell": {"a": 3.801}, "sites": [["N", "1a", 0, 0, 0], ["H", "4e", 0.1588, 0.1588, 0.1588], ["Cl", "1b", 0.5, 0.5, 0.5]], "relaxed_in": "vdW-DF3-opt2", "starting_structure": "a calculated one from the Materials Project", "before_relaxation": {"space_group": "P-43m", "cell": {"a": 3.809}, "sites": [["N", "1a", 0, 0, 0], ["H", "4e", 0.1567, 0.1567, 0.1567], ["Cl", "1b", 0.5, 0.5, 0.5]]}}, "values": {"volume_Å3_per_atom": 9.16, "density_g_per_cm3": 1.62, "formation_energy_eV_per_atom": -0.666, "band_gap_eV": 5.07, "least_direct_gap_eV": 5.07, "magnetic_order": "none"}, "notes_on_the_results": {"notes": ["Relaxed NH₄Cl: space group P-43m, 6 atoms in the primitive cell, 9.16 Å³ per atom, 1.62 g/cm³", "Neighbours: N has 4 H at 1.05 Å. H has 1 N at 1.05 Å, and faces 1 Cl at 2.25 Å (N–H···Cl 180°). Cl has 4 H at 2.25 Å.", "The strongest bonds, judged by their lengths, form separate NH₄ groups and single Cl atoms, and the shortest contact between those is H–Cl at 2.25 Å. Between atoms other than H it is N–Cl at 3.29 Å.", "Formation energy: −0.666 eV per atom, from N₂ molecules, H₂ molecules and Cl₂ molecules.", "Magnetism: no moments survive from a start with parallel spins.", "Band gap (vdW-DF3-opt2): 5.07 eV, direct, at Γ."]}, "run_times": {"this_calculation": ["VASP, vdW-DF3-opt2 single point (6 atoms, 5×5×5 k-mesh, spin-polarised, light settings): 11 s on 16 vCPUs (AMD EPYC).", "The learned potential PET-OMat, finite-difference Hessian to precondition DFT's relaxation, 2 runs (6 atoms): 6 s each on 4 vCPUs (Intel Xeon).", "VASP, vdW-DF3-opt2 relaxation, 2 runs (6 atoms): 20 s (5×5×5 k-mesh, 4 steps) and 25 s (500 k-points, 3 steps) on 16 vCPUs (AMD EPYC).", "VASP, vdW-DF3-opt2 single point with band energies (6 atoms, 256 k-points, bands at 75 k-points): 16 s on 16 vCPUs (Intel Xeon).", "Together these used 20 vCPU-minutes."]}}